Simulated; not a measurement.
{"formula": "Na3FeB4O9", "space_group": "P2_1/m", "property": "Bader charges", "method": {"name": "r²SCAN+U (U = 2.5 eV on Fe), with Bader's analysis of the density", "program": "our DFT code", "known_error": "In our tests on over 100 crystals, our DFT code's and VASP's mean charges of an element differed by 0.01 e in the median, and by about 0.3 e at most, in perchlorates, where our DFT code's match a calculation with all the electrons."}, "notes": ["Sites are numbered by element in the order of the structure's list, and are given only where an element's atoms differ by 0.05 e or more.", "A Bader charge is not an oxidation state: in a salt it's usually smaller, and in an alloy it also counts how the atoms share the space.", "Our own script averages the atoms' charges, and gives any maximum of the density on a bond between two like atoms of a non-metal or metalloid to those atoms.", "The remaining notes are on the crystal's structure and ground state.", "In our tests on oxides, the gap in r²SCAN with a U missed measured ones by 0.5 eV on average, and was about as often too wide as too narrow.", "r²SCAN+U can choose the wrong magnetic order, or give one to a crystal that really has none."], "values": {"mean_charges_e": {"Na": 0.89, "Fe": 1.86, "B": 2.42, "O": -1.58}, "charges_of_unlike_sites_e": {"O1": -1.48, "O2": -1.65, "O3": -1.47, "O4": -1.52, "O5": -1.64, "O6": -1.64}, "mean_basin_volumes_Å3": {"Na": 8.6, "Fe": 9.6, "B": 1.4, "O": 15.8}}, "structure": {"cell": {"a": 6.222, "b": 8.763, "c": 6.838, "beta": 99.78}, "sites": [["Na", "2e", 0.0773, 0.25, 0.5035], ["Na", "4f", 0.2521, 0.5331, 0.824], ["Fe", "2e", 0.2857, 0.25, 0.1323], ["B", "2e", 0.4856, 0.25, 0.7756], ["B", "2e", 0.6247, 0.25, 0.4712], ["B", "4f", 0.251, 0.5469, 0.2817], ["O", "2e", 0.2852, 0.25, 0.8586], ["O", "2e", 0.4348, 0.25, 0.5623], ["O", "2e", 0.5755, 0.25, 0.2585], ["O", "4f", 0.132, 0.0819, 0.2199], ["O", "4f", 0.2337, 0.6119, 0.4612], ["O", "4f", 0.3819, 0.6093, 0.1585]], "relaxed_in": "r²SCAN+U (U = 2.5 eV on Fe)", "starting_structure": "a guess, made by putting other elements into another crystal's structure, and relaxing or resizing it with learned potentials"}, "ground_state": {"method": "r²SCAN+U", "program": "our DFT code", "energy_above_hull_meV_per_atom": 0, "magnetic_order": "antiferromagnetic"}, "run_times": {"this_property": ["Our DFT code, r²SCAN+U single point with Bader charges (68 atoms, 60 k-points, spin-polarised): 2.8 min on 16 vCPUs (Intel Xeon)."]}}